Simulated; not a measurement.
{"formula": "Mn3Pt12Sb", "space_group": "P4/mmm", "property": "Bader charges", "method": {"name": "r²SCAN, with Bader's analysis of the density", "program": "our DFT code", "known_error": "In our tests on over 100 crystals, our DFT code's and VASP's mean charges of an element differed by 0.01 e in the median, and by about 0.3 e at most, in perchlorates, where our DFT code's match a calculation with all the electrons."}, "notes": ["Sites are numbered by element in the order of the structure's list, and are given only where an element's atoms differ by 0.05 e or more.", "A Bader charge is not an oxidation state: in a salt it's usually smaller, and in an alloy it also counts how the atoms share the space.", "Our own script averages the atoms' charges, and gives any maximum of the density on a bond between two like atoms of a non-metal or metalloid to those atoms.", "Electrons between the atoms, as in an electride, count as an atom's unless the density has a maximum there.", "The values leave out spin–orbit coupling.", "The remaining notes are on the crystal's structure and ground state.", "r²SCAN can give a metal moments that are too large, or that the real one lacks, and can choose the wrong order."], "caution": "The crystal's structure or ground state is in some doubt; see the notes after the results.", "values": {"mean_charges_e": {"Mn": 1.13, "Pt": -0.37, "Sb": 1.05}, "charges_of_unlike_sites_e": {"Pt1": -0.36, "Pt2": -0.43, "Pt3": -0.34, "Pt4": -0.38, "Pt5": -0.36}, "mean_basin_volumes_Å3": {"Mn": 9.6, "Pt": 16.9, "Sb": 14.9}}, "structure": {"cell": {"a": 3.94, "c": 15.841}, "sites": [["Mn", "1a", 0, 0, 0], ["Mn", "2g", 0, 0, 0.2432], ["Pt", "1c", 0.5, 0.5, 0], ["Pt", "1d", 0.5, 0.5, 0.5], ["Pt", "2h", 0.5, 0.5, 0.2452], ["Pt", "4i", 0, 0.5, 0.1221], ["Pt", "4i", 0, 0.5, 0.3672], ["Sb", "1b", 0, 0, 0.5]], "relaxed_in": "r²SCAN", "starting_structure": "a calculated one from the Alexandria database"}, "ground_state": {"method": "r²SCAN", "program": "our DFT code", "energy_above_hull_meV_per_atom": 24, "magnetic_order": "antiferromagnetic", "kind_of_order_is_decided_in_this_method": false}, "notes_on_the_results": {"notes": ["The remaining notes are on the crystal's structure and ground state.", "The magnetic order is undecided, since the lowest states are too close to rank with confidence."]}, "run_times": {"this_property": ["Our DFT code, r²SCAN single point with Bader charges (32 atoms, 576 k-points, spin-polarised): 4.9 min on 16 vCPUs (AMD EPYC)."]}}